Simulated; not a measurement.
{"formula": "FeGe", "space_group": "Pnma", "property": "magnetic moments under pressure", "method": {"name": "r²SCAN, from cells of slightly less and more volume with the shape and atoms relaxed, at 0 K", "program": "dft", "known_error": "In our tests of r²SCAN on three strongly magnetic metals, the net moment's fall with pressure was within 12% of the measured one in two of them, but three times too small in YFe₂, and in 29 crystals whose d ln m/d ln V was 1 or more, another meta-GGA found no magnetic order in half, and typically differed by a factor of two in the rest."}, "notes": ["The remaining notes are on the crystal's structure and ground state.", "r²SCAN puts the magnetic metals Cr, Fe and Co too low in energy beside many of their compounds, so one that has been made can seem unstable, most of all where that element is among its competing phases.", "r²SCAN can give a metal moments that are too large, or that the real one lacks, and can choose the wrong order."], "caution": "The crystal's structure or ground state is in some doubt; see the notes after the results.", "values": {"log_moment_slope_with_log_volume": 1.19, "hydrostatic_bulk_modulus_GPa": 126}, "measured": ["Measured on FeGe (cubic B20, P213): bulk modulus 135 GPa (230 K, high-pressure synchrotron powder diffraction)."], "structure": {"cell": {"a": 5.67, "b": 3.259, "c": 5.979}, "sites": [["Fe", "4c", 0.0055, 0.25, 0.1705], ["Ge", "4c", 0.1767, 0.25, 0.5772]], "relaxed_in": "r²SCAN", "starting_structure": "a calculated one from the Alexandria database"}, "ground_state": {"method": "r²SCAN", "program": "dft", "energy_above_hull_meV_per_atom": 113, "magnetic_order": "ferromagnetic"}, "notes_on_the_results": {"notes": ["With 2% less and more volume (steps of 0.02 in ln V), and the shape and atoms relaxed, in the same magnetic order, the pressure changes by +2.65 and −2.39 GPa, which is a bulk modulus of 126 GPa. Each 1% of volume changes a by 0.36%, b by 0.32% and c by 0.32%.", "The integral of the spin density's size, which is 1.32 μB per atom, changes by −2.39% when squeezed and by +2.39% when stretched, so d ln m/d ln V is 1.19. The net moment changes by −0.038 and +0.040 μB per formula unit.", "The remaining notes are on the crystal's structure and ground state.", "Another structure of this formula, one from the Materials Project in space group P6/mmm, lies 54 meV per atom below the crystal."]}, "run_times": {"this_property": ["r²SCAN relaxation in a fixed cell, 8 runs (8 atoms, 792 k-points, spin-polarised): from 11 s (1 step) to 59 s (4 steps) on 16 vCPUs, summing to 3.5 min."]}}